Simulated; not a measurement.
{"formula": "YMgCo4", "space_group": "F-43m", "property": "plasma frequency and Fermi velocity", "method": {"name": "r²SCAN", "program": "The DFT code and BoltzTraP2 26.3.1", "known_error": "In our tests on 28 metals, its plasma frequencies missed the measured ones by 13% in the median and were mostly too high, most of all in the magnets Fe and FeSn, at 1.7 and 2.6 times the measured."}, "notes": ["BoltzTraP2 interpolated the bands from 220 irreducible k-points. The sums over the Fermi surface are at 300 K, without spin–orbit coupling. The plasma frequency is Drude's, unscreened. All electrons are taken to have one mean free path λ, which isn't calculated. Correlations that make electrons heavier are left out.", "These are the figures of the magnetic order that is given, and can change much with that order.", "The remaining notes are on the crystal's structure and ground state.", "r²SCAN puts the magnetic metals Cr, Fe and Co too low in energy beside many of their compounds, so one that has been made can seem unstable, most of all where that element is among its competing phases.", "r²SCAN can give a metal moments that are too large, or that the real one lacks, and can choose the wrong order."], "structure": {"cell": {"a": 7.02}, "sites": [["Y", "4a", 0, 0, 0], ["Mg", "4c", 0.25, 0.25, 0.25], ["Co", "16e", 0.6251, 0.6251, 0.6251]], "relaxed_in": "r²SCAN", "starting_structure": "a calculated one from the Open Quantum Materials Database"}, "values": {"plasma_frequency_eV": 4.1, "rms_fermi_velocity_1e5_m_per_s": 2.9, "resistivity_times_mean_free_path_1e-16_ohm_m2": 10.3, "spin_polarisation_of_current_percent": 31}, "ground_state": {"method": "r²SCAN", "program": "dft", "energy_above_hull_meV_per_atom": 24, "magnetic_order": "ferromagnetic"}, "notes_on_the_results": {"notes": ["The mean plasma frequency is 3.32 eV for the majority spin and 2.40 eV for the minority spin, which add in squares. In these sums the two spins have 0.19 and 0.91 states per eV and atom, with root-mean-square velocities of 5.60 and 1.87 × 10⁵ m/s. With one relaxation time, the current's spin polarisation is 31%, in favour of the majority spin."]}, "run_times": {"this_property": ["r²SCAN single point with band energies, 2 runs (6 atoms, 1,024 k-points, spin-polarised): 15 s (bands at 45 k-points) and 25 s (bands at 84 k-points) on 4 vCPUs (AMD EPYC).", "r²SCAN single point with band energies, 3 runs (6 atoms, 1,024 k-points, spin-polarised): from 14 s (bands at 220 k-points) to 26 s (bands at 320 k-points) on 16 vCPUs, summing to 65 s.", "BoltzTraP2, band interpolation and Boltzmann transport, 3 runs (6 atoms, 13 bands): from 16 s (45 irreducible k-points) to 19 s (220 irreducible k-points) on 4 vCPUs (AMD EPYC), summing to 52 s.", "Together these used 23 vCPU-minutes."]}}